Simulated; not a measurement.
{"series": "added S (3/4 for each (1×1) cell), on bare bcc (110) faces of the class: metal", "what_changes": "the material, and with it the slab's cell and thickness", "about": "These values are gathered from the members' own records, and the series may have further members that aren't given here. A pair of members is compared in the methods that have both. The methods disagree on it if two put it in opposite orders, each by more than any stated margin, and it's otherwise too close to tell if one is within that margin. Signs are counted likewise. A percentage is null where the mean size is within the margin. Agreement between methods doesn't show that they're right.", "quantities": [{"quantity": "the mean energy of 1/2 S₂(g) → S(surface), in eV", "methods_and_checks": ["r²SCAN+rVV10, on the lowest structures that a search on learned potentials and DFT's relaxations found. A mean or a change counts from the starting surface. RPBE and rev-vdW-DF2 are single points on the r²SCAN+rVV10 structures and lattice, and of those only rev-vdW-DF2 has dispersion. The cell keeps the untreated lattice, so a modified layer can be strained. Energies have no zero-point, thermal or spin–orbit terms, and none is a barrier. Against measurements, r²SCAN+rVV10 overbound atoms on metals by a mean 12% of their bonds (28% for halogens), where RPBE erred by 5%, and its shifts of levels were off by 38%. Both missed our marks."], "members": [{"member": "bare Mo(110), at 10.7 per nm²", "note": "The added atoms lie on the surface, and break none of its back bonds.", "r²SCAN+rVV10": -3.23, "RPBE": -2.52, "rev-vdW-DF2": -3.11}, {"member": "bare Nb(110), at 9.8 per nm²", "note": "Back bonds broken in the cell: 4. Added atoms that lie beneath a neighbour: 1. Atoms other than H, N, O, S and halogens that lie over 1.2 Å from the starting places that they best match: 1 Nb (up to 1.9 Å; 1 lifted by over 1.5 Å, and at most 1.7).", "r²SCAN+rVV10": -3.74, "RPBE": -2.99, "rev-vdW-DF2": -3.52}, {"member": "bare W(110), at 10.6 per nm²", "note": "The added atoms lie on the surface, and break none of its back bonds.", "r²SCAN+rVV10": -3.34, "RPBE": -2.59, "rev-vdW-DF2": -3.18}], "agreement": {"margin": 0.03, "all methods": {"on_each_member's_sign": {"agree": 3, "disagree": 0}, "on_each_pair's_order": {"agree": 3, "disagree": 0}}, "RPBE against r²SCAN+rVV10": {"on_each_member's_sign": {"agree": 3, "disagree": 0}, "on_each_pair's_order": {"agree": 3, "disagree": 0}, "mean_difference": 0.737, "mean_absolute_difference_as_percent_of_the_mean_size": 21.4, "mean_absolute_difference_in_changes_between_members_as_percent_of_their_mean_size": 7.8}, "rev-vdW-DF2 against r²SCAN+rVV10": {"on_each_member's_sign": {"agree": 3, "disagree": 0}, "on_each_pair's_order": {"agree": 3, "disagree": 0}, "mean_difference": 0.167, "mean_absolute_difference_as_percent_of_the_mean_size": 4.8, "mean_absolute_difference_in_changes_between_members_as_percent_of_their_mean_size": 19.6}}}, {"quantity": "the change of the work function, in eV", "methods_and_checks": [{"for": ["bare Mo(110), at 10.7 per nm²", "bare W(110), at 10.6 per nm²"], "about": "r²SCAN+rVV10, on the lowest structures that a search on learned potentials and DFT's relaxations found. A mean or a change counts from the starting surface. RPBE and rev-vdW-DF2 are single points on the r²SCAN+rVV10 structures and lattice, and of those only rev-vdW-DF2 has dispersion. The cell keeps the untreated lattice, so a modified layer can be strained. Energies have no zero-point, thermal or spin–orbit terms, and none is a barrier. Against measurements, r²SCAN+rVV10 overbound atoms on metals by a mean 12% of their bonds (28% for halogens), where RPBE erred by 5%, and its shifts of levels were off by 38%. Both missed our marks."}, {"for": ["bare Nb(110), at 9.8 per nm²"], "about": "r²SCAN+rVV10, on the lowest structures that a search on learned potentials and DFT's relaxations found. A mean or a change counts from the starting surface. RPBE and rev-vdW-DF2 are single points on the r²SCAN+rVV10 structures and lattice, and of those only rev-vdW-DF2 has dispersion. The cell keeps the untreated lattice, so a modified layer can be strained. Energies have no zero-point, thermal or spin–orbit terms, and none is a barrier. Against measurements, r²SCAN+rVV10 overbound atoms on metals by a mean 12% of their bonds (28% for halogens), where RPBE erred by 5%, and its shifts of levels were off by 38%. Both missed our marks. A rebuilt layer's shift of levels depends on the structure that its search ended in, which all the methods share. In 76 such layers a second search moved it by a mean 22% (0.24 eV) in r²SCAN+rVV10, and by up to 2 eV, with a change of sign. It moved 78 plain overlayers' shifts by a mean 4%, and seven of those by 0.05 to 0.5 eV."}], "members": [{"member": "bare Mo(110), at 10.7 per nm²", "r²SCAN+rVV10": 0.59, "RPBE": 0.6, "rev-vdW-DF2": 0.51}, {"member": "bare Nb(110), at 9.8 per nm²", "r²SCAN+rVV10": 0.43, "RPBE": 0.49, "rev-vdW-DF2": 0.47}, {"member": "bare W(110), at 10.6 per nm²", "r²SCAN+rVV10": 0.11, "RPBE": 0.14, "rev-vdW-DF2": 0.11}], "agreement": {"margin": 0.03, "all methods": {"on_each_member's_sign": {"agree": 3, "disagree": 0}, "on_each_pair's_order": {"agree": 3, "disagree": 0}}, "RPBE against r²SCAN+rVV10": {"on_each_member's_sign": {"agree": 3, "disagree": 0}, "on_each_pair's_order": {"agree": 3, "disagree": 0}, "mean_difference": 0.0333, "mean_absolute_difference_as_percent_of_the_mean_size": 8.8, "mean_absolute_difference_in_changes_between_members_as_percent_of_their_mean_size": 10.4}, "rev-vdW-DF2 against r²SCAN+rVV10": {"on_each_member's_sign": {"agree": 3, "disagree": 0}, "on_each_pair's_order": {"agree": 3, "disagree": 0}, "mean_difference": -0.0133, "mean_absolute_difference_as_percent_of_the_mean_size": 10.6, "mean_absolute_difference_in_changes_between_members_as_percent_of_their_mean_size": 25.0}}}]}